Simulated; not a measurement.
{"formula": "ZnGa2O4", "space_group": "Fd-3m", "property": "the elastic constants, and the bulk, shear and Young's moduli", "method": {"name": "small strains, starting from the crystal as relaxed in rev-vdW-DF2", "program": "VASP 6.6.1", "run_in": "rev-vdW-DF2", "as_run": ["VASP strained the relaxed crystal, in rev-vdW-DF2."], "in_general": "The cell is strained slightly along each independent direction, its atoms are relaxed, and the elastic constants are read from the stresses, in the ground state's own method and magnetic order. The moduli are Hill's means for a dense polycrystal at 0 K. They say how a perfect crystal gives at first, and nothing of when it yields or breaks. Our DFT code, VASP or ABINIT gives the forces and stresses, and our own scripts fit the constants to them. Outside our DFT code they also relax the atoms, and they correct VASP's stress for its cutoff."}, "notes": ["VASP strained the relaxed crystal, in rev-vdW-DF2."], "values": {"bulk_modulus_in_GPa": 176, "shear_modulus_in_GPa": 79, "Young's_modulus_in_GPa": 207}, "structure": {"origin_choice": 2, "cell": {"a": 8.404}, "sites": [["Zn", "8a", 0.125, 0.125, 0.125], ["Ga", "16d", 0.5, 0.5, 0.5], ["O", "32e", 0.2614, 0.2614, 0.2614]], "relaxed_in": "rev-vdW-DF2", "starting_structure": "a calculated one from the Materials Project"}, "notes_on_the_results": {"notes": ["Elastic constants in GPa (atoms relaxed under strains of about 1%): C₁₁ = 242, C₁₂ = 143, C₄₄ = 109.", "A polycrystal, by Hill's mean: bulk modulus 176 GPa, shear modulus 79.4 GPa, Young's modulus 207 GPa, Poisson's ratio 0.30."]}, "run_times": {"this_calculation": ["The learned potential PET-OMat, finite-difference Hessian to precondition DFT's relaxation, 2 runs (14 atoms): 10 s each on 4 vCPUs (AMD EPYC).", "VASP, rev-vdW-DF2 relaxation in a fixed cell for the elastic constants, 2 runs (14 atoms, 5×5×5 k-mesh): 2.5 min (2 steps) and 2.9 min (3 steps) on 16 vCPUs.", "Together these used 87 vCPU-minutes."]}}